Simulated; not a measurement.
{"formula": "RbLi2InBr6", "space_group": "R-3", "property": "band gap", "method": {"name": "HSE06, without phonons or spin–orbit coupling, but for the values that name the coupling", "program": "dft"}, "notes": ["HSE06's band edges were sought on its k-mesh, at points where the ground state's bands lie at or near their edges, and where its own levels pointed to a narrower gap. So a place that symmetry doesn't fix is usually taken from those bands, and is only rough.", "The change that spin–orbit coupling makes to the gap is from HSE06 made self-consistent with it.", "Coordinates of k are in the reciprocal axes of the conventional cell."], "values": {"band_gap_eV": 4.14, "gap_type": "indirect", "valence_top_at": "near k = (0.22, −0.11, 0.54)", "conduction_bottom_at": "Γ", "least_direct_gap_eV": 4.19, "least_direct_gap_at": "Γ", "band_gap_with_spin_orbit_eV": 4.0, "gap_type_with_spin_orbit": "direct", "valence_top_with_spin_orbit_at": "Γ", "least_direct_gap_with_spin_orbit_eV": 4.0}, "structure": {"cell": {"a": 6.759, "c": 24.234}, "sites": [["Rb", "3a", 0, 0, 0], ["Li", "6c", 0, 0, 0.1688], ["In", "3b", 0, 0, 0.5], ["Br", "18f", 0.0043, 0.3297, 0.4373]], "relaxed_in": "r²SCAN+rVV10", "starting_structure": "a calculated one from the Alexandria database"}, "ground_state": {"method": "r²SCAN+rVV10", "program": "dft", "energy_above_hull_meV_per_atom": 18, "band_gap_eV": 3.49, "magnetic_order": "none"}, "notes_on_the_results": {"notes": ["At their nearest, the two edges' k-points lie 0.25 Å⁻¹ apart."], "on_the_method": {"known_error": "In our tests on ten ionic halides to which it gave 4 to 6 eV, HSE06 was 1.1 to 2.6 eV narrower than the measured band gap."}}, "run_times": {"this_property": ["HSE06 single point with band energies (10 atoms, 25 k-points, bands at 6 k-points): 11 s on 16 vCPUs (Intel Xeon).", "r²SCAN+SOC single point with band energies (10 atoms, 25 k-points, with a search for the band edges over many further k-points): 8 s on 16 vCPUs (Intel Xeon).", "HSE06+SOC single point with band energies (10 atoms, 25 k-points, bands at 1 k-point): 95 s on 16 vCPUs (Intel Xeon).", "r²SCAN single point, 2 runs (10 atoms): 12 s (32 k-points) and 16 s (196 k-points) on 4 vCPUs (Intel Xeon).", "r²SCAN single point with band energies, 3 runs (10 atoms, 32 k-points): from 12 s (bands at 15 k-points) to 28 s (bands at 51 k-points) on 4 vCPUs (Intel Xeon), summing to 53 s.", "Together these used 36 vCPU-minutes."]}}